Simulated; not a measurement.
{"formula": "BeS0.754Se0.246", "space_group": "F-43m", "property": "random alloy", "of": {"alloy": "BeS1-xSex", "x": 0.246}, "method": {"name": "r²SCAN on a special quasirandom cell of 130 atoms, at 0 K and without the entropy of mixing; the gap is HSE06's without spin–orbit coupling, self-consistent on one k-point, plus what a dense mesh adds in the end members, and with degenerate band edges averaged", "program": "The DFT code, and icet 4.0 for the arrangement", "known_error": "In our tests on 14 alloys of tetrahedral semiconductors, the gap (with spin–orbit coupling, where that was calculated) was on average 0.2 eV narrower than the measured one (mostly at low temperature); outside the nitrides the bowing was on average 0.1 eV off, and usually too small; and six alloys' interaction parameters lay on average 0.03 eV from those fitted to phase diagrams, usually above."}, "notes": ["The distances are means over each shared site's 4 nearest atoms.", "The formation energy is relative to hcp Be, orthorhombic S₈ and trigonal Se.", "Our list of phases has no other structure of this formula, so none was compared."], "values": {"band_gap_eV": 3.82, "band_gap_with_spin_orbit_eV": 3.75, "gap_type": "indirect", "valence_top_at": "Γ", "conduction_bottom_at": "X", "bowing_at_this_x_eV": 0.62, "bowing_with_spin_orbit_eV": 0.71, "end_members_gaps_in_this_structure_eV": {"BeS": 4.09, "BeSe": 3.49}, "mixing_energy_meV_per_atom": 10.1, "interaction_parameter_eV_per_shared_site": 0.109, "formation_energy_eV_per_atom": -1.142, "density_g_per_cm3": 2.9, "volume_Å3_per_atom": 15.08, "volume_above_vegards_law_percent": 0.0, "mean_nearest_neighbour_distances_Å": {"Be–S": 2.12, "Be–Se": 2.2}}, "structure": {"cell": {"a": 4.941}, "sites": [["Be", "4a", 0, 0, 0], [{"S": 0.754, "Se": 0.246}, "4c", 0.25, 0.25, 0.25]], "relaxed_in": "r²SCAN", "starting_structure": "one between the relaxed BeS and BeSe, both begun in the structure of BeS, which is a measured one from the Crystallography Open Database"}, "ground_state": {"method": "r²SCAN", "program": "dft", "energy_above_hull_meV_per_atom": 10}, "notes_on_the_results": {"notes": ["The gap with spin–orbit coupling is HSE06's, less the 0.07 eV that the coupling takes from r²SCAN's gap in this cell.", "The structure is the supercell's average, in BeS's symmetry, and the atoms lie up to 0.13 Å from its sites. A learned potential took the relaxation's first steps, and DFT finished it."]}, "run_times": {"this_property": ["r²SCAN single point, 6 runs (2 atoms): from 3 s (10×10×10 k-mesh) to 8 s (520 k-points) on 4 vCPUs, summing to 31 s.", "r²SCAN relaxation, 2 runs (2 atoms, 7×7×7 k-mesh): 3 s (2 steps) and 5 s (4 steps) on 4 vCPUs.", "r²SCAN relaxation (130 atoms, 2×2×2 k-mesh, 4 steps): 59 s on 16 vCPUs (AMD EPYC).", "r²SCAN single point with band energies, 9 runs (2 atoms): from 3 s (7×7×7 k-mesh, bands at 13 k-points) to 6 s (7×7×7 k-mesh, bands at 11 k-points) on 4 vCPUs, summing to 36 s.", "r²SCAN single point with band energies (130 atoms, 1 k-point, bands at 4 k-points): 23 s on 16 vCPUs (AMD EPYC).", "The learned potential PET-MAD, first guess at the structure, which DFT may not use (2 atoms): 12 s on 4 vCPUs (AMD EPYC).", "The learned potential PET-MAD, relaxations of the shaken end members, with the choice of their supercell (130 atoms): 83 s on 4 vCPUs (AMD EPYC).", "HSE06 single point with band energies, 4 runs (2 atoms, bands at 2 k-points): from 5 s (6×6×6 k-mesh) to 9 s (65 k-points) on 16 vCPUs, summing to 25 s.", "icet and the learned potential PET-MAD, search for a special quasirandom structure, and its relaxation to start DFT from (130 atoms): 68 s on 4 vCPUs (AMD EPYC).", "r²SCAN+SOC single point with band energies, 2 runs (2 atoms, 65 k-points, bands at 2 k-points): 4 to 5 s each on 4 vCPUs (AMD EPYC).", "r²SCAN+SOC single point with band energies (130 atoms, 1 k-point, bands at 2 k-points): 75 s on 16 vCPUs (AMD EPYC).", "HSE06 single point with unfolded bands (130 atoms, 1 k-point, bands at 2 k-points): 7.9 min on 16 vCPUs (AMD EPYC).", "Together these used 3.2 vCPU-hours.", "Its runs, timed or not, include those on its pure end members."]}}